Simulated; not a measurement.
{"formula": "Ag2CdGeTe4", "space_group": "I-4", "property": "relaxed structure and formation energy", "method": {"name": "r²SCAN+rVV10", "program": "dft", "known_error": "On compounds with a large volume per atom in our tests, it missed measured formation enthalpies by 0.06 eV per atom and volumes by 1.7% on average. Its competing phases and elements may have used one too. Put on one zero, their energies agreed within 0.13 meV per atom in nine of ten, but about one magnetic run in fifty ended in another state."}, "notes": ["A learned potential took the relaxation's first steps, and DFT finished it. No distortion of lower symmetry was looked for, except any that an order of spins or orbitals brings, so the crystal may be unstable against one.", "The values with spin–orbit coupling rest on a further run, with no atom moved. All the others leave it out.", "The hull is built from a list of measured and predicted phases of these elements, in the same method. Most of those were relaxed by a learned potential and then loosely by DFT, which in a few left the potential's cell as it was.", "In our tests the cohesive energies of 22 transition metals missed by 0.4 eV per atom on average, and a compound carries its elements' errors in proportion.", "A label such as Ag1 counts that element's sites, in the structure's order.", "The formation energy is relative to fcc Ag, hcp Cd, diamond Ge and trigonal Te.", "Its two gaps alone don't show whether spin–orbit coupling has inverted the bands.", "r²SCAN+rVV10 puts Cu's and Ag's filled d levels too high, so such a compound's gap is typically 0.6 to 1.1 eV too narrow, and can close.", "With spin–orbit coupling a gap in r²SCAN+rVV10 is usually too narrow, unless the bands are inverted, so it needn't be nearer the real one than the gap without."], "caution": "Some of these results are doubtful; see the notes after them.", "structure": {"cell": {"a": 6.387, "c": 12.422}, "sites": [["Ag", "2a", 0, 0, 0], ["Ag", "2c", 0, 0.5, 0.25], ["Cd", "2b", 0, 0, 0.5], ["Ge", "2d", 0, 0.5, 0.75], ["Te", "8g", 0.2334, 0.2579, 0.8699]], "relaxed_in": "r²SCAN+rVV10", "before_relaxation": {"source": "a calculated one, made by putting other elements into a structure from the Materials Project or the Crystallography Open Database and relaxing it with the learned potential PET-OMat", "space_group": "I-4", "cell": {"a": 6.453, "c": 12.777}, "sites": [["Ag", "2a", 0, 0, 0], ["Ag", "2c", 0, 0.5, 0.25], ["Cd", "2b", 0, 0, 0.5], ["Ge", "2d", 0, 0.5, 0.75], ["Te", "8g", 0.234, 0.2561, 0.8697]]}}, "values": {"formation_energy_eV_per_atom": -0.172, "energy_above_hull_meV_per_atom": 6, "cohesive_energy_eV_per_atom": 2.89, "band_gap_eV": 0.36, "gap_is_direct": true, "least_direct_gap_eV": 0.36, "density_g_per_cm3": 5.97, "volume_Å3_per_atom": 31.67, "magnetic_order": "none", "formation_energy_with_spin_orbit_eV_per_atom": -0.166, "band_gap_with_spin_orbit_eV": 0.17, "least_direct_gap_with_spin_orbit_eV": 0.17, "dimensions_of_bonding": 3, "is_polar": false, "nearest_neighbours_Å": {"Ge–Te": 2.61, "Ag–Te": 2.75, "Cd–Te": 2.81}, "neighbours": {"Ag1": "4 Te at 2.75 Å [AgTe₄ tetrahedron]", "Ag2": "4 Te at 2.80 Å [AgTe₄ tetrahedron, angles 106 to 116°]", "Cd": "4 Te at 2.81 Å [CdTe₄ tetrahedron]", "Ge": "4 Te at 2.61 Å [GeTe₄ tetrahedron]", "Te": "1 Ge at 2.61 Å, 2 Ag at 2.75 and 2.80 Å and 1 Cd at 2.81 Å"}, "lowest_mixture_of_other_formulas": [{"formula": "Ag8GeTe6", "space_group": "Pna2_1", "share_of_atoms": 0.469, "formation_energy_eV_per_atom": -0.076, "structure_is_by_analogy": true}, {"formula": "CdTe", "space_group": "F-43m", "share_of_atoms": 0.25, "formation_energy_eV_per_atom": -0.517, "structure_is_from": "the Materials Project"}, {"formula": "GeTe", "space_group": "R-3m", "share_of_atoms": 0.188, "formation_energy_eV_per_atom": -0.069, "structure_is_from": "Alexandria"}, {"formula": "Te", "share_of_atoms": 0.094}], "energy_above_that_mixture_meV_per_atom": 6}, "notes_on_the_results": {"notes": ["With a gap as narrow as this crystal's, r²SCAN+rVV10 can put the wrong valley lowest, as it does in Ge.", "Through its 4 Te, each Ag shares corners with 4 Ag (Ag–Te–Ag 107°), 4 Cd and 4 Ge. Through its 4 Te, Cd shares corners with 8 Ag and 4 Ge. Through its 4 Te, Ge shares corners with 8 Ag and 4 Cd.", "Another structure of this formula, one from OQMD in space group I-42m, lies 6 meV per atom above the crystal.", "No moments survive from a start with parallel spins.", "The band gap is direct, at Γ."]}, "run_times": {"relaxation_and_ground_state": ["The learned potential PET-MAD, first guess at the structure, which DFT may not use (8 atoms): 15 s on 4 vCPUs (Intel Xeon).", "r²SCAN+rVV10 single point, 6 runs (8 atoms): from 9 s (4×4×4 k-mesh, light settings) to 22 s (6×6×6 k-mesh) on 4 vCPUs (AMD EPYC), summing to 91 s.", "r²SCAN+rVV10 relaxation (8 atoms, 75 k-points, 5 steps): 10 s on 16 vCPUs (AMD EPYC).", "r²SCAN+rVV10 single point with band energies (8 atoms, 5×5×5 k-mesh, bands at 80 k-points): 15 s on 16 vCPUs (AMD EPYC).", "r²SCAN+rVV10 single point with band energies, 2 runs (8 atoms, 5×5×5 k-mesh, bands at 3 k-points): 14 to 15 s each on 4 vCPUs (AMD EPYC).", "r²SCAN+rVV10+SOC single point with band energies, 2 runs (8 atoms, 4×4×4 k-mesh): 10 s (bands at 9 k-points) and 14 s (with a search for the band edges over many further k-points) on 16 vCPUs (AMD EPYC).", "Together these used 22 vCPU-minutes."]}}